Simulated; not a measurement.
{"formula": "Bi2GeSe4", "space_group": "R3m", "property": "Seebeck coefficient against doping and temperature", "of": {"carriers": "electrons"}, "method": {"name": "Boltzmann equation at a constant relaxation time, on r²SCAN's bands with spin–orbit coupling and without rVV10", "program": "The DFT code and BoltzTraP2 26.3.1", "known_error": "In our tests on six undoped semimetals at 300 K, it had the wrong sign in four, and missed the measured coefficients by 9 to 177 μV/K. In later tests with the DFT code on ScAs and WSi₂, whose bands overlap by over 1 eV, it had the right signs, and missed their small coefficients by up to 7 μV/K. In our tests on 18 doped crystals with gaps under 1 eV in r²SCAN, it missed 76 measured coefficients by 24 μV/K in the median, and nine in ten by under 100."}, "notes": ["BoltzTraP2 interpolated the bands from 409 k-points that symmetry leaves distinct, and misses further points near the edges by about 1 meV.", "Each mass is that of one parabolic band with as many electrons and the same conductivity or Seebeck coefficient. Those are of the electrons alone, and count the undoped crystal's own among them.", "The values without an axis are for grains of all orientations side by side.", "While one sign of carrier conducts, the coefficient depends on how the relaxation time changes with energy, and not on its length. The second set of values has scattering in proportion to the density of states, which in doped crystals missed measurements by more, nearly always falling short, and sometimes had the wrong sign. Among undoped semimetals it had the measured sign in CoSi, NbP, NbAs, TaAs and ScAs, but on r²SCAN's bands not in Fe₂VAl.", "Doping only moves the Fermi level in the static crystal's bands, which is crude at 10²¹ per cm³. Phonon drag and polarons are left out, and whether the crystal can be so doped or so heated isn't calculated.", "The remaining notes are on the crystal's structure and ground state.", "Without spin–orbit coupling, the gap in r²SCAN+rVV10 of a compound of Pb, Bi or Po can be far wider than the real one, as it is in PbTe and Bi₂Te₃.", "With spin–orbit coupling a gap in r²SCAN+rVV10 is usually too narrow, so it needn't be nearer the real one than the gap without."], "caution": "Some of these results are doubtful; see the notes after them.", "structure": {"cell": {"a": 4.068, "c": 39.996}, "sites": [["Bi", "3a", 0, 0, 0], ["Bi", "3a", 0, 0, 0.4317], ["Ge", "3a", 0, 0, 0.5709], ["Se", "3a", 0, 0, 0.1378], ["Se", "3a", 0, 0, 0.2927], ["Se", "3a", 0, 0, 0.7147], ["Se", "3a", 0, 0, 0.8736]], "relaxed_in": "r²SCAN+rVV10", "starting_structure": "a calculated one, made by putting other elements into a structure from the Materials Project or the Crystallography Open Database and relaxing it with the learned potential PET-OMat"}, "values": {"net_doping_per_cm3": [1e+18, 1e+19, 1e+20, 1e+21], "seebeck_coefficient_microvolt_per_K": {"300 K": [36, -6, -75, -45], "600 K": [21, 8, -79, -74], "900 K": [-7, -14, -71, -95]}, "seebeck_coefficient_with_scattering_by_density_of_states_microvolt_per_K": {"300 K": [9, -2, -50, 2], "600 K": [-36, -39, -59, 10], "900 K": [-49, -50, -56, 4]}, "seebeck_coefficient_by_axis_microvolt_per_K": {"a": {"300 K": [16, -29, -78, -40], "600 K": [2, -10, -86, -68], "900 K": [-21, -27, -77, -90]}, "c": {"300 K": [128, 114, -31, -64], "600 K": [131, 125, 6, -100], "900 K": [77, 70, -23, -121]}}, "conductivity_over_relaxation_time_1e18_per_ohm_m_s": {"300 K": [2.2, 2.1, 5.4, 47], "600 K": [5.0, 5.0, 6.4, 44], "900 K": [8.1, 8.1, 9.0, 40]}, "conductivity_over_relaxation_time_by_axis_1e18_per_ohm_m_s": {"a": {"300 K": [2.7, 2.7, 7.7, 57], "600 K": [6.4, 6.4, 8.9, 53], "900 K": [10, 10, 12, 50]}, "c": {"300 K": [1.2, 1.0, 0.95, 28], "600 K": [2.2, 2.0, 1.5, 25], "900 K": [3.3, 3.2, 3.0, 21]}}, "undoped_seebeck_coefficient_microvolt_per_K": {"300 K": 41, "600 K": 22, "900 K": -7}, "undoped_seebeck_coefficient_with_scattering_by_density_of_states_microvolt_per_K": {"300 K": 10, "600 K": -35, "900 K": -49}, "undoped_seebeck_coefficient_by_axis_microvolt_per_K": {"a": {"300 K": 21, "600 K": 3, "900 K": -20}, "c": {"300 K": 130, "600 K": 131, "900 K": 77}}, "undoped_conductivity_over_relaxation_time_1e18_per_ohm_m_s": {"300 K": 2.2, "600 K": 5.0, "900 K": 8.1}, "undoped_conductivity_over_relaxation_time_by_axis_1e18_per_ohm_m_s": {"a": {"300 K": 2.7, "600 K": 6.4, "900 K": 10}, "c": {"300 K": 1.2, "600 K": 2.2, "900 K": 3.3}}, "undoped_carriers_of_each_sign_per_cm3": {"300 K": 1.4e+19, "600 K": 4.6e+19, "900 K": 9.1e+19}, "fermi_level_above_the_conduction_band_bottom_eV": {"300 K": [-0.02, -0.01, 0.07, 0.42], "600 K": [0.0, 0.0, 0.07, 0.4], "900 K": [0.01, 0.02, 0.07, 0.37]}, "conductivity_mass_in_electron_masses": {"300 K": [0.48, 0.49, 0.53, 0.6], "600 K": [0.54, 0.54, 0.56, 0.64], "900 K": [0.58, 0.59, 0.6, 0.7]}, "seebeck_mass_in_electron_masses": {"300 K": [0.84, 0.82, 0.62, 1.5], "600 K": [0.65, 0.65, 0.62, 1.3], "900 K": [0.7, 0.7, 0.72, 1.1]}, "highest_power_factor_over_relaxation_time_1e10_W_per_m_K2_s": {"300 K": 9.5, "600 K": 24, "900 K": 36}, "doping_at_that_power_factor_per_cm3": {"300 K": 9e+20, "600 K": 9e+20, "900 K": 1e+21}, "seebeck_coefficient_at_that_power_factor_microvolt_per_K": {"300 K": -47, "600 K": -76, "900 K": -97}, "with_a_coefficient_of_at_least_100_microvolt_per_K": {"highest_power_factor_over_relaxation_time_1e10_W_per_m_K2_s": {"900 K": 36}, "doping_at_that_power_factor_per_cm3": {"900 K": 9e+20}, "seebeck_coefficient_at_that_power_factor_microvolt_per_K": {"900 K": -101}}, "overlap_of_these_bands_eV": 0.01}, "ground_state": {"method": "r²SCAN+rVV10", "program": "dft", "energy_above_hull_meV_per_atom": 47, "magnetic_order": "none"}, "notes_on_the_results": {"notes": ["The undoped crystal's own electrons and holes change the coefficient by 10 μV/K or more up to 10¹⁹ per cm³ at 300 K, up to 10²⁰ at 600 K and up to 10²⁰ at 900 K, and the second set's often at heavier doping and lower temperature too. Those values, of which some even have their sign reversed, hang on the overlap, and on giving electrons and holes the same relaxation time. r²SCAN can close a real gap. HSE06 gives these bands a gap of 0.03 eV.", "The bands have next to no gap or overlap, against a gap of 0.34 eV without spin–orbit coupling. A narrow gap or an overlap can change much with the method, and these results with it.", "Within 0.3 eV of their bottom, the conduction bands have minima at a point near k = (0, 0.07, 0.4) (one valley, in one spin–orbit branch) and at a point near k = (0, 0.34, 1.3) (6 valleys, in one spin–orbit branch, 0.25 eV higher). Here k is in the reciprocal axes of the conventional cell. Valleys with a barrier of under 15 meV between them count as one. Where the coupling parts the spins, a valley that is named for a point may lie beside it.", "The undoped values hang on the overlap, and the coefficient above all on the assumption that electrons and holes have the same relaxation time. At 600 K the two sets disagree even in its sign, so the bands alone don't settle it.", "The highest power factor is sought among the dopings of 10¹⁷ to 10²¹ per cm³ that give the coefficient the carriers' own sign, and leave the Fermi level within 0.5 eV of the overlap. At 300, 600 and 900 K its coefficient is under 100 μV/K in size, so the carriers' own conduction of heat would leave a poor thermoelectric.", "The remaining notes are on the crystal's structure and ground state.", "Another structure of this formula, one built by analogy with a form of PbBi₂Se₄, in space group R-3m, lies 20 meV per atom below the crystal."]}, "run_times": {"this_property": ["r²SCAN single point, 2 runs (7 atoms): 5 s (64 k-points) and 7 s (256 k-points) on 4 vCPUs (AMD EPYC 9R45).", "r²SCAN single point with band energies, 2 runs (7 atoms, 128 k-points): 16 s (bands at 22 k-points) and 23 s (bands at 89 k-points) on 4 vCPUs.", "r²SCAN+SOC single point with band energies, 4 runs (7 atoms, 98 k-points): from 14 s (bands at 30 k-points) to 54 s (bands at 208 k-points) on 16 vCPUs (AMD EPYC), summing to 2.0 min.", "BoltzTraP2, band interpolation and Boltzmann transport (7 atoms, 10 bands, 409 irreducible k-points): 13 s on 4 vCPUs (AMD EPYC).", "BoltzTraP2, band interpolation and search for valleys (7 atoms, 10 bands, 409 irreducible k-points): 11 s on 4 vCPUs (AMD EPYC).", "Together these used 37 vCPU-minutes."]}}